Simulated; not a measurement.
{"formula": "LiCuO", "space_group": "I4/mmm", "property": "point defect", "of": {"defect": "N on O's site"}, "method": {"name": "HSE06 supercell at one k-point, with the atoms held where r²SCAN left them after a search in PBEsol, and corrected for its size", "program": "VASP 6.6.1, with our DFT code for the band gap and the permittivities, and pydefect 0.10.1 for the correction"}, "notes": ["Charges from +1 to −1 were calculated, in a supercell of 96 atoms whose images lie 11.4 Å apart. There, at one mean-value k-point, away from Γ, VASP relaxed eight defect structures with PBEsol, and then, with r²SCAN, the best at each charge that the defect held. A relaxation stops, often at its first step in the second functional, once it is predicted to gain under 4 meV more in the first or 8 meV in the second, and that gain is counted. One that runs out of steps may have up to 50 meV left. The size correction (after Kumagai and Oba) uses a static permittivity of 6.4 to 8.6 by axis.", "Only the nearest neighbours are listed, so longer bonds may be left out.", "The remaining notes are on the crystal's structure and ground state.", "r²SCAN puts Cu's and Ag's filled d levels too high, so such a compound's gap is typically 0.8 to 1.5 eV too narrow, and can close."], "structure": {"cell": {"a": 8.394, "c": 3.824}, "sites": [["Li", "8i", 0.3518, 0, 0], ["Cu", "8h", 0.3412, 0.3412, 0], ["O", "8j", 0.1904, 0.5, 0]], "relaxed_in": "r²SCAN", "starting_structure": "a measured one from the Crystallography Open Database"}, "values": {"host_band_gap_eV": 2.29, "stable_charges": [0, -1], "transition_levels": [{"charges": "0/-1", "above_valence_band_eV": 1.0, "below_conduction_band_eV": 1.29}]}, "ground_state": {"method": "r²SCAN", "program": "our DFT code", "energy_above_hull_meV_per_atom": 0, "magnetic_order": "none"}, "notes_on_the_results": {"notes": ["VASP then ran HSE06 on three of the defect's structures and on the perfect cell, with the atoms held. Those are the states that were stable in r²SCAN or might become so, and the hybrid hasn't tested any other charge. The valence-band top is the perfect cell's highest level, moved by r²SCAN's step from its k-point to the true top, and the gap of 2.3 eV is HSE06's by our DFT code.", "As the Fermi level rises through the gap, the defect's charge goes from 0 to −1. (0/−1) lies 1.00 eV above the valence-band top and 1.29 eV below the conduction-band bottom. No positive state was found to be stable in the gap.", "Counting from the valence-band top, the study from r²SCAN's energies, in the same gap, has (0/−1) at 1.18 eV.", "At a charge of −1, it has 2 Cu at 1.80 Å and 4 Li at 1.97 to 2.01 Å, where O had 2 Cu at 1.84 Å and 4 Li at 1.94 to 2.03 Å. At a charge of 0, with one unpaired electron and 47% of the atoms' spin on one N, it has 2 Cu at 1.78 Å and 4 Li at 2.00 to 2.07 Å, where O had 2 Cu at 1.84 Å and 4 Li at 1.94 to 2.03 Å."], "on_the_method": {"known_error": "Only two deep acceptors' levels were checked, which were 0.06 and 0.13 eV deeper than measured."}}, "run_times": {"this_property": ["Our DFT code, r²SCAN single point (12 atoms, 81 k-points): 9 s on 4 vCPUs (AMD EPYC).", "Our DFT code, HSE06 single point with band energies (12 atoms, 192 k-points, bands at 2 k-points): 51 s on 16 vCPUs (AMD EPYC).", "Our DFT code, r²SCAN single point with band energies (12 atoms, 192 k-points, bands at 4 k-points): 8 s on 4 vCPUs (AMD EPYC).", "Our DFT code, r²SCAN DFPT Γ-point phonons, permittivity and Born charges with their ground state (12 atoms, 160 k-points, further k-points of its own for the field's response): 24 s on 16 vCPUs (AMD EPYC).", "pydefect, finite-size charge corrections, 13 runs: 2 to 4 s each on 4 vCPUs (AMD EPYC), summing to 39 s.", "Its runs, timed or not, include those on the perfect crystal, and the semilocal search for the defect's structures."]}}